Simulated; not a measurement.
{"formula": "NbVWMo", "space_group": "F-43m", "property": "plasma frequency and Fermi velocity", "method": {"name": "r²SCAN", "program": "The DFT code and BoltzTraP2 26.3.1", "known_error": "In our tests on 28 metals, its plasma frequencies missed the measured ones by 13% in the median and were mostly too high, most of all in the magnets Fe and FeSn, at 1.7 and 2.6 times the measured."}, "notes": ["BoltzTraP2 interpolated the bands from 120 irreducible k-points. The sums over the Fermi surface are at 300 K, without spin–orbit coupling. The plasma frequency is Drude's, unscreened. All electrons are taken to have one mean free path λ, which isn't calculated. Correlations that make electrons heavier are left out."], "structure": {"cell": {"a": 6.3}, "sites": [["Nb", "4a", 0, 0, 0], ["V", "4c", 0.25, 0.25, 0.25], ["W", "4d", 0.75, 0.75, 0.75], ["Mo", "4b", 0.5, 0.5, 0.5]], "relaxed_in": "r²SCAN", "starting_structure": "a calculated one from the Open Quantum Materials Database"}, "values": {"plasma_frequency_eV": 7.62, "rms_fermi_velocity_1e5_m_per_s": 6.96, "resistivity_times_mean_free_path_1e-16_ohm_m2": 6.54}, "ground_state": {"method": "r²SCAN", "program": "dft", "energy_above_hull_meV_per_atom": 58, "magnetic_order": "none"}, "notes_on_the_results": {"notes": ["On their own k-mesh, these sums have 0.72 states per eV and atom at the Fermi level."]}, "run_times": {"this_property": ["r²SCAN single point with band energies, 3 runs (4 atoms, 9×9×9 k-mesh): from 6 s (bands at 56 k-points) to 15 s (bands at 320 k-points) on 4 vCPUs (Intel Xeon), summing to 33 s.", "BoltzTraP2, band interpolation and Boltzmann transport, 2 runs (4 atoms, 5 bands): 12 s (56 irreducible k-points) and 12 s (120 irreducible k-points) on 4 vCPUs (AMD EPYC).", "Together these used 3.8 vCPU-minutes."]}}